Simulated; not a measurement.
{"formula": "Pd12Pt3Au", "space_group": "P4/mmm", "property": "plasma frequency and Fermi velocity", "method": {"name": "r²SCAN", "program": "The DFT code and BoltzTraP2 26.3.1", "known_error": "In our tests on 28 metals, its plasma frequencies missed the measured ones by 13% in the median and were mostly too high, most of all in the magnets Fe and FeSn, at 1.7 and 2.6 times the measured."}, "notes": ["BoltzTraP2 interpolated the bands from 10008 irreducible k-points. The sums over the Fermi surface are at 300 K, without spin–orbit coupling. The plasma frequency is Drude's, unscreened. All electrons are taken to have one mean free path λ, which isn't calculated. Correlations that make electrons heavier are left out.", "These are the figures of the magnetic order that is given, and can change much with that order.", "The remaining notes are on the crystal's structure and ground state.", "The magnetic orders were compared without spin–orbit coupling, which is strong on Pt, and can change which is lowest."], "caution": "Some of these results are doubtful; see the notes after them.", "values": {"plasma_frequency_eV": 5.23, "rms_fermi_velocity_1e5_m_per_s": 3.43, "resistivity_times_mean_free_path_1e-16_ohm_m2": 8.1, "lowest_plasma_frequency_eV": 4.78, "highest_plasma_frequency_eV": 5.43, "resistivity_times_mean_free_path_along_best_axis_1e-16_ohm_m2": 7.4, "resistivity_times_mean_free_path_along_worst_axis_1e-16_ohm_m2": 10.0, "spin_polarisation_of_current_percent": 10}, "structure": {"cell": {"a": 3.93, "c": 15.7}, "sites": [["Pd", "1a", 0, 0, 0], ["Pd", "1b", 0, 0, 0.5], ["Pd", "2g", 0, 0, 0.2483], ["Pd", "4i", 0, 0.5, 0.1243], ["Pd", "4i", 0, 0.5, 0.3719], ["Pt", "1c", 0.5, 0.5, 0], ["Pt", "2h", 0.5, 0.5, 0.2477], ["Au", "1d", 0.5, 0.5, 0.5]], "relaxed_in": "r²SCAN", "starting_structure": "a calculated one from the Alexandria database"}, "ground_state": {"method": "r²SCAN", "program": "dft", "energy_above_hull_meV_per_atom": 7, "magnetic_order": "ferromagnetic", "kind_of_order_is_decided_in_this_method": false}, "notes_on_the_results": {"notes": ["The plasma frequency is 5.43 eV in the ab plane and 4.78 along c, with a root mean square of 5.23.", "The resistivity times λ is 7.40 × 10⁻¹⁶ Ω m² in the ab plane and 10.0 along c, with a harmonic mean of 8.10.", "The mean plasma frequency is 3.88 eV for the majority spin and 3.50 eV for the minority spin, which add in squares. In these sums the two spins have 0.33 and 1.01 states per eV and atom, with root-mean-square velocities of 5.11 and 2.65 × 10⁵ m/s. With one relaxation time, the current's spin polarisation is 10%, in favour of the majority spin.", "These figures aren't quite converged: between the two densest k-meshes that were used, the lowest, the middle and the highest plasma frequency differ by 0.16, 0.16 and 0.16 eV, and their root mean square by 3%.", "The remaining notes are on the crystal's structure and ground state.", "The magnetic order is undecided, since the lowest states are too close to rank with confidence. DFT often gives a metal weak moments that the real one lacks, so this one's may not be real.", "Spin–orbit coupling takes the ground state's largest spin moment from 0.45 to 0.30 μB."]}, "run_times": {"this_property": ["r²SCAN single point with band energies, 79 runs (16 atoms, 1,152 k-points, spin-polarised): from 47 s (bands at 98 k-points) to 6.7 min (bands at 250 k-points) on 16 vCPUs, summing to 1.9 h.", "BoltzTraP2, band interpolation and Boltzmann transport, 5 runs (16 atoms): from 18 s (41 bands, 44 irreducible k-points) to 34 s (43 bands, 1,377 irreducible k-points) on 4 vCPUs (AMD EPYC), summing to 2.1 min.", "BoltzTraP2, band interpolation and Boltzmann transport, 2 runs (16 atoms, 43 bands): 2.2 min (3,750 irreducible k-points) and 10 min (10,008 irreducible k-points) on 32 vCPUs (AMD EPYC).", "Together these used 37 vCPU-hours."]}}